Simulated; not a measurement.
{"formula": "MnAu2Br6", "space_group": "C2/c", "property": "relaxed structure and formation energy", "method": {"name": "r²SCAN+U+rVV10 (U = 1.7 eV on Mn)", "program": "dft", "known_error": "On oxides and halides with a U in our tests, it missed measured formation enthalpies by 0.03 eV per atom and volumes by 2% on average. Its competing phases and elements may have used any of our builds. Put on one zero, their energies agreed within 0.13 meV per atom in nine of ten, but about one magnetic run in fifty ended in another state."}, "notes": ["The values with spin–orbit coupling rest on a further run, with no atom moved and the spins started along c. All the others leave it out.", "The hull is built from a list of measured and predicted phases of these elements, in the same method. Most of those were relaxed by a learned potential and then loosely by DFT, which in a few left the potential's cell as it was.", "The energies of the metals with a U, and of O₂, F₂ and Cl₂, each have a shift that is fitted to measured formation enthalpies.", "The states at the Fermi level are averaged over about 0.1 eV.", "A label such as Br1 counts that element's sites, in the structure's order.", "The formation energy is relative to Mn's fitted energy, fcc Au and solid Br₂.", "Our list of phases has no other structure of this formula, so none was compared.", "r²SCAN+U+rVV10 can choose the wrong magnetic order, or give one to a crystal that really has none."], "caution": "Some of these results are doubtful; see the notes after them.", "structure": {"cell": {"a": 10.894, "b": 13.291, "c": 7.111, "beta": 100.37}, "sites": [["Mn", "4e", 0, 0.0912, 0.25], ["Au", "8f", 0.1244, 0.4902, 0.2857], ["Br", "8f", 0.1367, 0.0589, 0.6645], ["Br", "8f", 0.133, 0.2146, 0.1259], ["Br", "8f", 0.1086, 0.373, 0.5488]], "relaxed_in": "r²SCAN+U+rVV10 (U = 1.7 eV on Mn)", "before_relaxation": {"source": "a calculated one from the Alexandria database", "space_group": "C2/c", "cell": {"a": 13.92, "b": 15.092, "c": 6.194, "beta": 91.62}, "sites": [["Mn", "4e", 0, 0.0705, 0.25], ["Au", "8f", 0.1118, 0.4997, 0.2717], ["Br", "8f", 0.0993, 0.0537, 0.5836], ["Br", "8f", 0.1073, 0.1768, 0.1211], ["Br", "8f", 0.1186, 0.3729, 0.5232]]}}, "values": {"formation_energy_eV_per_atom": -0.39, "energy_above_hull_meV_per_atom": 132, "band_gap_eV": 0.0, "states_at_fermi_level_per_eV_per_atom": 0.5, "unenhanced_sommerfeld_coefficient_mJ_per_K2_per_mol_of_atoms": 1.18, "density_g_per_cm3": 6.09, "volume_Å3_per_atom": 28.13, "magnetic_order": "ferromagnetic", "kind_of_order_is_decided_in_this_method": false, "net_moment_μB_per_formula_unit": 4.07, "formation_energy_with_spin_orbit_eV_per_atom": -0.385, "band_gap_with_spin_orbit_eV": 0.0, "states_at_fermi_level_with_spin_orbit_per_eV_per_atom": 0.5, "dimensions_of_bonding": 2, "is_polar": false, "nearest_neighbours_Å": {"Au–Br": 2.46, "Mn–Br": 2.46}, "neighbours": {"Mn": "6 Br (2 at 2.46, 2 at 2.63 and 2 at 3.08 Å) [MnBr₆ octahedron, uneven bonds, angles 81 to 103°]", "Au": "3 Br (2 at 2.46 and 1 at 2.64 Å) and 1 Au at 2.67 Å [AuBr₃, flat, with angles of 87, 103 and 168°]", "Br1": "2 Mn at 2.63 and 3.08 Å and 1 Au at 2.64 Å", "Br2": "1 Mn at 2.46 Å", "Br3": "2 Au at 2.46 Å (93° apart)"}, "lowest_mixture_of_other_formulas": [{"formula": "AuBr3", "space_group": "P2_1/c", "share_of_atoms": 0.593, "formation_energy_eV_per_atom": -0.172, "structure_is_from": "the Materials Project"}, {"formula": "MnBr2", "space_group": "P-3m1", "share_of_atoms": 0.333, "formation_energy_eV_per_atom": -1.259, "structure_is_from": "the Materials Project"}, {"formula": "Au", "share_of_atoms": 0.074}], "energy_above_that_mixture_meV_per_atom": 132}, "notes_on_the_results": {"notes": ["DFT reaches this structure both by itself and after a learned potential has taken the relaxation's first steps. No distortion of lower symmetry was looked for, except any that an order of spins or orbitals brings, so the crystal may be unstable against one.", "The crystal's relaxation moved far from the starting structure.", "Through its 6 Br, Mn shares edges with 2 Mn, and corners with 4 Au. Through its 3 Br, Au shares corners with 2 Mn and 2 Au (Au–Br–Au 93°).", "The strongest bonds, judged by their lengths, form layers, and the shortest contact between those is Br–Br at 3.42 Å.", "The magnetic order is undecided, since the lowest states are too close to rank with confidence.", "Occupations of the d shells' natural orbitals, out of 1 for each spin, with U = 1.7 eV on Mn: Mn, majority 1.00 × 3, 0.99, 0.89 and minority 0.17, 0.07, 0.05, 0.04, 0.03.", "The electrons with a U may settle in several states, and this is the lowest that a search found in this cell.", "The crystal comes out as a metal with its U, which suits insulators: a U favours moments, and an order of charges or orbitals that would open a gap can be missed."]}, "run_times": {"relaxation_and_ground_state": ["The learned potential PET-OMat, first guess at the structure, which DFT may not use (18 atoms): 12 s on 4 vCPUs (Intel Xeon).", "r²SCAN+U+rVV10 single point, 32 runs (spin-polarised): from 8 s (18 atoms, 60 k-points, light settings) to 3.6 min (72 atoms, 16 k-points, light settings) on 16 vCPUs, summing to 23 min.", "r²SCAN+U+rVV10 single point, 2 runs (18 atoms, 12 k-points, spin-polarised, light settings): 30 to 32 s each on 4 vCPUs (Intel Xeon).", "r²SCAN+U+rVV10 search for the lowest filling of the orbitals, 3 runs (18 atoms, spin-polarised, light settings): from 58 s (9 k-points) to 75 s (4 k-points) on 4 vCPUs (Intel Xeon), summing to 3.2 min.", "r²SCAN+U+rVV10 relaxation, 7 runs (spin-polarised): from 41 s (18 atoms, 36 k-points, 7 steps) to 3.9 min (36 atoms, 96 k-points, 6 steps) on 16 vCPUs (Intel Xeon), summing to 15 min.", "r²SCAN+U+rVV10 single point with band energies (18 atoms, 192 k-points, bands at 154 k-points, spin-polarised): 2.0 min on 16 vCPUs (Intel Xeon).", "r²SCAN+U+rVV10 single point with density of states (18 atoms, 48 k-points, 384-point k-mesh for the density of states, spin-polarised): 79 s on 16 vCPUs (Intel Xeon).", "r²SCAN+U+rVV10+SOC single point with density of states (18 atoms, 48 k-points, 384-point k-mesh for the density of states): 2.5 min on 16 vCPUs (Intel Xeon).", "Together these used 12 vCPU-hours."]}}